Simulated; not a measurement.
{"formula": "AlTaO4", "space_group": "Pbcn", "property": "point defect", "of": {"defect": "Al on Ta's site"}, "method": {"name": "r²SCAN supercell at one k-point, searched from several starting structures in PBEsol, relaxed in VASP, given its energies by single points in our DFT code, corrected for its size, and set against HSE06's band edges", "program": "VASP 6.6.1 for the supercells' structures, with our DFT code for their energies, our DFT code for the band edges and the permittivity, and pydefect 0.10.1 for the correction", "known_error": "This sort of defect wasn't checked systematically, but donors' levels deeper than 0.1 eV were 0.4 eV from measured ones on average, and anion vacancies' 0.6 eV, and localised holes were up to 0.8 eV too deep; formation energies were 0.5 eV off for Schottky and Frenkel pairs, nearly all in halides, and a like calculation of neutral oxygen vacancies was 0.8 eV off. All those tests but the oxygen vacancies' had VASP's energies for the supercells, and not our DFT code's. The cells weren't relaxed again in our DFT code, which would usually change the energies only slightly. A capture's relaxation and emission peak are more sensitive to that."}, "notes": ["Charges from +2 to −2 were calculated, in a supercell of 96 atoms whose images lie 9.5 Å apart. There, at one mean-value k-point, away from Γ, VASP relaxed 16 defect structures with PBEsol, and then, with r²SCAN, the best at each charge that the defect held. A relaxation stops, often at its first step in the second functional, once it is predicted to gain under 4 meV more in the first or 8 meV in the second, and that gain is counted. One that runs out of steps may have up to 50 meV left. The size correction (after Kumagai and Oba) uses a static permittivity of 17 to 46 by axis.", "Each charge's spin was chosen in PBEsol, at a k-point that splits degenerate levels, so a higher one may be the true one. Only the nearest neighbours are listed, so longer bonds may be left out. In such a compound of Ta, HSE06's gap may be too wide as well as too narrow, and the levels' depths err with it. The edges' error also passes into the formation energies of charged states, and of those with a shallow or localised carrier.", "The remaining notes are on the crystal's structure and ground state.", "In a wide-gap oxide of Ti, V, Nb, Ta, Mo or W, the gap in r²SCAN is typically 0 to 15% below the measured edge of absorption, by our tests."], "caution": "Some of these results are doubtful; see the notes after them.", "structure": {"cell": {"a": 4.473, "b": 11.286, "c": 4.759}, "sites": [["Al", "4c", 0, 0.0651, 0.25], ["Ta", "4c", 0, 0.3319, 0.25], ["O", "8d", 0.2261, 0.1873, 0.081], ["O", "8d", 0.2329, 0.0573, 0.5771]], "relaxed_in": "r²SCAN", "starting_structure": "a measured one from the Crystallography Open Database"}, "values": {"host_band_gap_eV": 4.96, "stable_charges": [0, -1, -2], "further_charges_may_be_stable": true, "transition_levels": [{"charges": "0/-1", "above_valence_band_eV": null, "below_conduction_band_eV": null}, {"charges": "-1/-2", "above_valence_band_eV": 1.75, "below_conduction_band_eV": 3.2, "kind": "hole localised at the defect"}], "formation_energy_with_fermi_level_at_valence_band_top_eV": {"0": null, "-1": 4.56, "-2": 6.32}, "formation_energy_with_fermi_level_in_mid_gap_eV": 1.36, "growth_for_these_energies": {"favours_the_defect": "most", "chemical_potentials_from_elements_at_0_K_eV": {"Al": -6.62, "Ta": -8.23}, "in_equilibrium_with": ["O₂ gas at 1000 K and 1 bar", "solid Al₂O₃ from the Materials Project"]}, "opposite_growth": {"chemical_potentials_from_elements_at_0_K_eV": {"Al": -2.02, "Ta": -0.12}, "in_equilibrium_with": ["solid Ta₂O₅ (structure by analogy)", "solid Al₂Ta₆O₁₁ from our own calculations"], "adds_to_formation_energy_eV": 3.51}, "unpaired_electrons": {"0": null, "-1": 1, "-2": 0}, "capture_of_a_carrier": {"charge_before": -1, "captures": "electron", "zero_phonon_line_eV": 3.2, "relaxation_energy_eV": 1.25, "mean_phonon_energy_meV": 68, "huang_rhys_factor": 18.2, "classical_barrier_to_nonradiative_capture_eV": 0.77, "emission_peak_if_radiative_eV": 1.96, "emission_width_at_300_K_eV": 0.74}}, "ground_state": {"method": "r²SCAN", "program": "our DFT code", "energy_above_hull_meV_per_atom": 0, "magnetic_order": "none"}, "notes_on_the_results": {"notes": ["Aligned by the mean electrostatic potential, HSE06's valence-band top lies 0.79 eV below r²SCAN's, and its conduction-band bottom 0.28 eV above r²SCAN's, whose gap is 3.88 eV with the supercell's settings. These values leave out spin–orbit coupling, which narrows the ground state's gap by 0.02 eV. Unless it is said below, a deep level stays put while those edges move, so its depth changes by that edge's shift.", "The formation energies and levels are from single points in our DFT code with r²SCAN, at the same k-point, on the structures that VASP relaxed: the perfect cell's and the defect's at charges of +2, +1, 0, −1 and −2, and also as the trapped hole distorts it. The elements' energies are our DFT code's too, as the chemical potentials are. The structures, the spins, the orbitals that decide which states count and the relaxation that follows a capture are VASP's. So are r²SCAN's own gap and band edges above, and the energy by which the perfect crystal traps a carrier, which therefore compares only roughly with the energies here.", "The level (0/−1) isn't settled, since if the localised hole comes out too deep, it comes out too near the valence band. At the level (−1/−2) the hole is localised on a single O (one with 3 Al neighbours). Its energy is taken from the orbital that it empties, in the distorted cell with that orbital filled, since r²SCAN would spread it out, and moves with the valence-band top from r²SCAN to HSE06.", "At a charge of −2, it has 6 O at 1.87 to 2.07 Å, where Ta had 6 O at 1.91 to 2.08 Å. At a charge of 0, with two unpaired electrons and 65% of the atoms' spin on two O, it has 6 O at 1.92 to 1.97 Å, where Ta had 6 O at 1.91 to 2.08 Å. At a charge of +1, with one unpaired electron and 81% of the atoms' spin on two O, it has 6 O at 1.78 to 2.09 Å, where Ta had 6 O at 1.91 to 2.08 Å, and lies 0.5 Å off the site, and one O atom has moved 0.9 Å towards the defect's site. At a charge of −1 the defect has the localised hole. 82% of its orbital is on one O. The O's 3 bonds to Al, of 1.82 to 1.87 Å, lengthen by between 0.11 and 0.15 Å.", "At a charge of −1 the defect can capture an electron from the conduction-band bottom, which frees 3.20 eV. The atoms then move, by 1.9 amu^½ Å in mass-weighted distance, and give 1.25 eV to phonons, so the emission peaks at 1.96 eV. Of that relaxation, 0.37 eV is the correction for the cell's size, mostly for the ions' polarisation beyond it. The motion and its forces are only those within the cell. By the forces that set off that motion, the phonons' mean energy is 68 meV, and so the Huang–Rhys factor is 18. That makes the band 0.69 eV wide at half its height in the cold, and 0.74 eV at 300 K. The two states' parabolas cross 0.77 eV up, which is the classical barrier to capture without light. Any error in HSE06's gap passes into these energies. Stiff modes rule the phonons' mean energy, so the Huang–Rhys factor is a lower bound. The electron is taken from its band's edge, though by this method it first traps itself in this crystal, by 0.25 eV, which would lower the zero-phonon line by as much. In our tests in GaN, this method's emission peaks were 0.15 to 0.9 eV too low.", "At a charge of +1, but for the move of the valence-band top to HSE06's, holes are bound hardly more deeply than in the perfect crystal, if at all, and may lie on the host. So that charge isn't counted. By this method a hole also traps itself in the perfect crystal, by 0.70 eV, so no more than the rest of its depth binds it to the defect. Whether a charge more positive than 0 is stable isn't known, since that turns on an energy that this method can't give.", "O₂ is taken as no richer than at 1000 K and 1 bar, and all else is at 0 K. With the Fermi level near enough to the conduction-band bottom its energy is below zero, so it would form until it had pushed the Fermi level back.", "With two or more holes, this defect may have a lower structure than the search found, since two O atoms can then bond, and not every pair was tried. So the values that this is likeliest to change aren't given, and the others are for the structures that were found."]}, "run_times": {"this_property": ["Our DFT code, r²SCAN single point, 8 runs: from 12 s (24 atoms, 40 k-points) to 98 s (96 atoms, 1 k-point, charged cell) on 4 vCPUs (Intel Xeon), summing to 7.9 min.", "Our DFT code, HSE06 single point with band energies (24 atoms, 30 k-points, bands at 3 k-points): 61 s on 16 vCPUs (AMD EPYC).", "Our DFT code, r²SCAN single point with band energies, 2 runs (24 atoms, 108 k-points): 14 s (bands at 4 k-points) and 30 s (bands at 14 k-points) on 4 vCPUs.", "Our DFT code, r²SCAN DFPT Γ-point phonons, permittivity and Born charges with their ground state (24 atoms, 40 k-points, further k-points of its own for the field's response): 39 s on 16 vCPUs (AMD EPYC).", "pydefect, finite-size charge corrections, 24 runs: 2 to 10 s each on 4 vCPUs, summing to 95 s.", "Its runs, timed or not, include those on the perfect crystal, and any on an element, but not those behind its hull of competing phases."]}}